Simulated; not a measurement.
{"formula": "V6Zn2C", "space_group": "P-62m", "property": "Bader charges", "method": {"name": "r²SCAN, with Bader's analysis of the density", "program": "our DFT code", "known_error": "In our tests on over 100 crystals, our DFT code's and VASP's mean charges of an element differed by 0.01 e in the median, and by about 0.3 e at most, in perchlorates, where our DFT code's match a calculation with all the electrons."}, "notes": ["A Bader charge is not an oxidation state: in a salt it's usually smaller, and in an alloy it also counts how the atoms share the space.", "Our own script averages the atoms' charges, and gives any maximum of the density on a bond between two like atoms of a non-metal or metalloid to those atoms.", "Electrons between the atoms, as in an electride, count as an atom's unless the density has a maximum there."], "values": {"mean_charges_e": {"V": 0.63, "Zn": -0.95, "C": -1.89}, "mean_basin_volumes_Å3": {"V": 11.5, "Zn": 16.4, "C": 10.4}}, "structure": {"cell": {"a": 6.576, "c": 2.994}, "sites": [["V", "3f", 0.2365, 0, 0], ["V", "3g", 0.6506, 0, 0.5], ["Zn", "2c", "1/3", "2/3", 0], ["C", "1b", 0, 0, 0.5]], "relaxed_in": "r²SCAN", "starting_structure": "a calculated one from the Alexandria database"}, "ground_state": {"method": "r²SCAN", "program": "our DFT code", "energy_above_hull_meV_per_atom": 71, "magnetic_order": "none"}, "run_times": {"this_property": ["Our DFT code, r²SCAN single point with Bader charges (9 atoms, 1,088 k-points): 47 s on 4 vCPUs (AMD EPYC)."]}}